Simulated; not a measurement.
{"material": "amorphous Hf₀.₉Mg₀.₁O₁.₉ on 4H-SiC", "family": "amorphous insulators on GaN and silicon carbide", "design": {"channel": "4H-SiC", "host": "Hf", "guest": "Mg", "share": 0.1, "nitrogen": 0}, "what": "one periodic stack of amorphous Hf₀.₉Mg₀.₁O₁.₉ and 4H-SiC(0001), with two interfaces", "formula": "Hf29Mg3C120H24O73Si120", "method": "Quenched from the melt with the learned potential PET-MAD, and partly relaxed in r²SCAN with the channel's inner planes held. The barriers use this stack's line-up, HSE06 edges for the channel, and dielectric-dependent PBE0 edges for the vibrating glass. The channel is two mirrored halves, whose backs are capped with hydrogen and face each other across a gap.", "check_against_measurements": {"summary": "Barriers for holes were compared with 18 photoemission values from three groups, mostly of simple oxides on GaN. A change of insulator within one group's values was 0.63 eV off, against 1.03 eV for predicting no change, but among the metal oxides alone it was hardly better than predicting no change. Barriers for electrons failed the same check (1.6 eV off, no better than no change), and oxynitrides, the interface's own dipole and the other properties are unchecked.", "properties": {"barrier for holes": {"bar": "missed, with an error in a change of 0.63 eV, where 0.5 was allowed and predicting no change gives 1.03", "least_change_taken_as_resolved": "0.65 eV"}}, "failed": {"barrier for electrons": "an error in a change of 1.63 eV, against a bar of 0.50 and 1.60 for predicting no change"}}, "known_limit": "Against 12 measured cases on GaN and SiC, ten of this method's conduction edges were within about 0.8 eV, as often high as low. MgO's was about 3 eV too low, and that of an oxide of Al and Ti 1.5 eV too high. So a change in the barrier for electrons between insulators was no better than predicting none.", "caveats": ["By our own rule, a cell is partly crystallised if its cations' strongest Bragg peak is over half a perfect crystal's. Glassy ones have 0.15 to 0.4 of it, and some lie between.", "The hybrid's gaps of these glasses can miss those of real films by about 2 eV either way. Silica's is 9.9 eV against a measured 8.9 (Afanas'ev and Stesmans, 2000), and MgO's barriers on GaN are 2.3 eV for holes and 0.1 for electrons, against a measured 1.2 and 2.8 (Supardan and colleagues, 2019)."], "against_photoemission": "This very pair wasn't compared. In the check's HfO₂ on 4H-SiC, the insulator's conduction edge over the channel's valence edge is 0.23 eV above one group's measured value, and the barrier for holes is 0.57 eV above one group's measured value. This design may miss by another amount.", "quench_ps": 13.8, "partly_crystallised": false, "strongest_bragg_peak_of_the_cations": 0.362, "barriers_ev": {"electrons": 0.13, "holes": 2.725}, "r2scan_gap_at_one_k_point_ev": 2.86, "largest_force_left_ev_angstrom": 0.121, "structure_from_learned_potential": {"lattice_angstrom": [[9.228, 5.328, 0.0], [-9.228, 5.328, 0.0], [0.0, 0.0, 43.807]], "sites_fractional": [["Si", 0.9989, 0.5003, 0.6248], ["Si", 0.1668, 0.8342, 0.6257], ["Si", 0.0058, 0.0078, 0.6248], ["Si", 0.1732, 0.3388, 0.6265], ["Si", 0.3336, 0.6686, 0.6254], ["Si", 0.3384, 0.1745, 0.6267], ["Si", 0.5092, 0.5081, 0.6253], ["Si", 0.6681, 0.8379, 0.6259], ["Si", 0.5007, 0.0032, 0.6264], ["Si", 0.6718, 0.3355, 0.6262], ["Si", 0.8363, 0.6777, 0.6283], ["Si", 0.836, 0.1668, 0.6243], ["C", 0.1661, 0.668, 0.6111], ["C", 0.3332, 0.0034, 0.6124], ["C", 0.1724, 0.1733, 0.6113], ["C", 0.3387, 0.5044, 0.6115], ["C", 0.5003, 0.8364, 0.6119], ["C", 0.5053, 0.3381, 0.6117], ["C", 0.6717, 0.6731, 0.6112], ["C", 0.8359, 0.0015, 0.6109], ["C", 0.6687, 0.168, 0.611], ["C", 0.8349, 0.5068, 0.6127], ["C", 0.0026, 0.8375, 0.6117], ["C", 0.0041, 0.3363, 0.6114], ["Si", 0.1663, 0.6669, 0.568], ["Si", 0.3329, 0.0007, 0.5687], ["Si", 0.168, 0.168, 0.5683], ["Si", 0.3343, 0.5006, 0.5683], ["Si", 0.5, 0.8339, 0.5685], ["Si", 0.5008, 0.3341, 0.5684], ["Si", 0.6678, 0.6678, 0.5683], ["Si", 0.8334, 0.9999, 0.568], ["Si", 0.6666, 0.1667, 0.5682], ["Si", 0.8332, 0.5015, 0.5688], ["Si", 1.0, 0.8334, 0.5684], ["Si", 0.0011, 0.3339, 0.5681], ["C", 0.1667, 0.5, 0.5539], ["C", 0.3333, 0.8333, 0.5539], ["C", 0.1667, 1.0, 0.5539], ["C", 0.3333, 0.3333, 0.5539], ["C", 0.5, 0.6667, 0.5539], ["C", 0.5, 0.1667, 0.5539], ["C", 0.6667, 0.5, 0.5539], ["C", 0.8333, 0.8333, 0.5539], ["C", 0.6667, 1.0, 0.5539], ["C", 0.8333, 0.3333, 0.5539], ["C", 0.0, 0.6667, 0.5539], ["C", 0.0, 0.1667, 0.5539], ["Si", 0.1667, 0.5, 0.5106], ["Si", 0.3333, 0.8333, 0.5106], ["Si", 0.1667, 1.0, 0.5106], ["Si", 0.3333, 0.3333, 0.5106], ["Si", 0.5, 0.6667, 0.5106], ["Si", 0.5, 0.1667, 0.5106], ["Si", 0.6667, 0.5, 0.5106], ["Si", 0.8333, 0.8333, 0.5106], ["Si", 0.6667, 1.0, 0.5106], ["Si", 0.8333, 0.3333, 0.5106], ["Si", 0.0, 0.6667, 0.5106], ["Si", 0.0, 0.1667, 0.5106], ["C", 0.1667, 0.6667, 0.4962], ["C", 0.3333, 0.0, 0.4962], ["C", 0.1667, 0.1667, 0.4962], ["C", 0.3333, 0.5, 0.4962], ["C", 0.5, 0.8333, 0.4962], ["C", 0.5, 0.3333, 0.4962], ["C", 0.6667, 0.6667, 0.4962], ["C", 0.8333, 0.0, 0.4962], ["C", 0.6667, 0.1667, 0.4962], ["C", 0.8333, 0.5, 0.4962], ["C", 0.0, 0.8333, 0.4962], ["C", 0.0, 0.3333, 0.4962], ["Si", 0.1667, 0.6667, 0.4531], ["Si", 0.3333, 0.0, 0.4531], ["Si", 0.1667, 0.1667, 0.4531], ["Si", 0.3333, 0.5, 0.4531], ["Si", 0.5, 0.8333, 0.4531], ["Si", 0.5, 0.3333, 0.4531], ["Si", 0.6667, 0.6667, 0.4531], ["Si", 0.8333, 0.0, 0.4531], ["Si", 0.6667, 0.1667, 0.4531], ["Si", 0.8333, 0.5, 0.4531], ["Si", 0.0, 0.8333, 0.4531], ["Si", 0.0, 0.3333, 0.4531], ["C", 1.0, 0.5, 0.4389], ["C", 0.1667, 0.8333, 0.4389], ["C", 0.0, 0.0, 0.4389], ["C", 0.1667, 0.3333, 0.4389], ["C", 0.3333, 0.6667, 0.4389], ["C", 0.3333, 0.1667, 0.4389], ["C", 0.5, 0.5, 0.4389], ["C", 0.6667, 0.8333, 0.4389], ["C", 0.5, 1.0, 0.4389], ["C", 0.6667, 0.3333, 0.4389], ["C", 0.8333, 0.6667, 0.4389], ["C", 0.8333, 0.1667, 0.4389], ["Si", 1.0, 0.5, 0.3957], ["Si", 0.1667, 0.8333, 0.3957], ["Si", 0.0, 0.0, 0.3957], ["Si", 0.1667, 0.3333, 0.3957], ["Si", 0.3333, 0.6667, 0.3957], ["Si", 0.3333, 0.1667, 0.3957], ["Si", 0.5, 0.5, 0.3957], ["Si", 0.6667, 0.8333, 0.3957], ["Si", 0.5, 1.0, 0.3957], ["Si", 0.6667, 0.3333, 0.3957], ["Si", 0.8333, 0.6667, 0.3957], ["Si", 0.8333, 0.1667, 0.3957], ["C", 0.1667, 0.6667, 0.3813], ["C", 0.3333, 0.0, 0.3813], ["C", 0.1667, 0.1667, 0.3813], ["C", 0.3333, 0.5, 0.3813], ["C", 0.5, 0.8333, 0.3813], ["C", 0.5, 0.3333, 0.3813], ["C", 0.6667, 0.6667, 0.3813], ["C", 0.8333, 0.0, 0.3813], ["C", 0.6667, 0.1667, 0.3813], ["C", 0.8333, 0.5, 0.3813], ["C", 0.0, 0.8333, 0.3813], ["C", 0.0, 0.3333, 0.3813], ["H", 0.1667, 0.6667, 0.3568], ["H", 0.3333, 0.0, 0.3568], ["H", 0.1667, 0.1667, 0.3568], ["H", 0.3333, 0.5, 0.3568], ["H", 0.5, 0.8333, 0.3568], ["H", 0.5, 0.3333, 0.3568], ["H", 0.6667, 0.6667, 0.3568], ["H", 0.8333, 0.0, 0.3568], ["H", 0.6667, 0.1667, 0.3568], ["H", 0.8333, 0.5, 0.3568], ["H", 0.0, 0.8333, 0.3568], ["H", 0.0, 0.3333, 0.3568], ["Si", 0.0006, 0.4992, 0.9997], ["Si", 0.1658, 0.8326, 0.9989], ["Si", 0.9968, 0.9979, 0.0003], ["Si", 0.161, 0.3292, 0.9987], ["Si", 0.3339, 0.6683, 0.9999], ["Si", 0.3284, 0.1649, 0.9988], ["Si", 0.4967, 0.4985, 0.0002], ["Si", 0.6666, 0.8338, 0.0], ["Si", 0.497, 0.9994, 0.9999], ["Si", 0.6653, 0.3342, 0.9996], ["Si", 0.8295, 0.6625, 0.9981], ["Si", 0.8296, 0.1655, 0.0007], ["C", 0.1667, 0.6668, 0.0138], ["C", 0.3305, 0.0001, 0.014], ["C", 0.1646, 0.166, 0.0141], ["C", 0.3289, 0.4982, 0.0134], ["C", 0.4997, 0.834, 0.0143], ["C", 0.4966, 0.3316, 0.0137], ["C", 0.6653, 0.6656, 0.014], ["C", 0.8312, 0.9993, 0.0144], ["C", 0.6633, 0.1664, 0.0141], ["C", 0.833, 0.4993, 0.0137], ["C", 0.997, 0.8297, 0.013], ["C", 0.9982, 0.332, 0.0146], ["Si", 0.1666, 0.6667, 0.0571], ["Si", 0.3326, 0.0001, 0.0572], ["Si", 0.1667, 0.1669, 0.0572], ["Si", 0.3322, 0.4996, 0.057], ["Si", 0.5001, 0.8336, 0.0574], ["Si", 0.4991, 0.3326, 0.0571], ["Si", 0.6667, 0.6665, 0.0572], ["Si", 0.8329, 0.9998, 0.0575], ["Si", 0.6659, 0.1667, 0.0573], ["Si", 0.8334, 0.5001, 0.0571], ["Si", 0.9993, 0.8322, 0.0568], ["Si", 0.0, 0.3332, 0.0574], ["C", 0.1667, 0.5, 0.0717], ["C", 0.3333, 0.8333, 0.0717], ["C", 0.1667, 1.0, 0.0717], ["C", 0.3333, 0.3333, 0.0717], ["C", 0.5, 0.6667, 0.0717], ["C", 0.5, 0.1667, 0.0717], ["C", 0.6667, 0.5, 0.0717], ["C", 0.8333, 0.8333, 0.0717], ["C", 0.6667, 1.0, 0.0717], ["C", 0.8333, 0.3333, 0.0717], ["C", 0.0, 0.6667, 0.0717], ["C", 0.0, 0.1667, 0.0717], ["Si", 0.1667, 0.5, 0.115], ["Si", 0.3333, 0.8333, 0.115], ["Si", 0.1667, 1.0, 0.115], ["Si", 0.3333, 0.3333, 0.115], ["Si", 0.5, 0.6667, 0.115], ["Si", 0.5, 0.1667, 0.115], ["Si", 0.6667, 0.5, 0.115], ["Si", 0.8333, 0.8333, 0.115], ["Si", 0.6667, 1.0, 0.115], ["Si", 0.8333, 0.3333, 0.115], ["Si", 0.0, 0.6667, 0.115], ["Si", 0.0, 0.1667, 0.115], ["C", 0.1667, 0.6667, 0.1294], ["C", 0.3333, 0.0, 0.1294], ["C", 0.1667, 0.1667, 0.1294], ["C", 0.3333, 0.5, 0.1294], ["C", 0.5, 0.8333, 0.1294], ["C", 0.5, 0.3333, 0.1294], ["C", 0.6667, 0.6667, 0.1294], ["C", 0.8333, 0.0, 0.1294], ["C", 0.6667, 0.1667, 0.1294], ["C", 0.8333, 0.5, 0.1294], ["C", 0.0, 0.8333, 0.1294], ["C", 0.0, 0.3333, 0.1294], ["Si", 0.1667, 0.6667, 0.1724], ["Si", 0.3333, 0.0, 0.1724], ["Si", 0.1667, 0.1667, 0.1724], ["Si", 0.3333, 0.5, 0.1724], ["Si", 0.5, 0.8333, 0.1724], ["Si", 0.5, 0.3333, 0.1724], ["Si", 0.6667, 0.6667, 0.1724], ["Si", 0.8333, 0.0, 0.1724], ["Si", 0.6667, 0.1667, 0.1724], ["Si", 0.8333, 0.5, 0.1724], ["Si", 0.0, 0.8333, 0.1724], ["Si", 0.0, 0.3333, 0.1724], ["C", 1.0, 0.5, 0.1867], ["C", 0.1667, 0.8333, 0.1867], ["C", 0.0, 0.0, 0.1867], ["C", 0.1667, 0.3333, 0.1867], ["C", 0.3333, 0.6667, 0.1867], ["C", 0.3333, 0.1667, 0.1867], ["C", 0.5, 0.5, 0.1867], ["C", 0.6667, 0.8333, 0.1867], ["C", 0.5, 1.0, 0.1867], ["C", 0.6667, 0.3333, 0.1867], ["C", 0.8333, 0.6667, 0.1867], ["C", 0.8333, 0.1667, 0.1867], ["Si", 1.0, 0.5, 0.2299], ["Si", 0.1667, 0.8333, 0.2299], ["Si", 0.0, 0.0, 0.2299], ["Si", 0.1667, 0.3333, 0.2299], ["Si", 0.3333, 0.6667, 0.2299], ["Si", 0.3333, 0.1667, 0.2299], ["Si", 0.5, 0.5, 0.2299], ["Si", 0.6667, 0.8333, 0.2299], ["Si", 0.5, 1.0, 0.2299], ["Si", 0.6667, 0.3333, 0.2299], ["Si", 0.8333, 0.6667, 0.2299], ["Si", 0.8333, 0.1667, 0.2299], ["C", 0.1667, 0.6667, 0.2443], ["C", 0.3333, 0.0, 0.2443], ["C", 0.1667, 0.1667, 0.2443], ["C", 0.3333, 0.5, 0.2443], ["C", 0.5, 0.8333, 0.2443], ["C", 0.5, 0.3333, 0.2443], ["C", 0.6667, 0.6667, 0.2443], ["C", 0.8333, 0.0, 0.2443], ["C", 0.6667, 0.1667, 0.2443], ["C", 0.8333, 0.5, 0.2443], ["C", 0.0, 0.8333, 0.2443], ["C", 0.0, 0.3333, 0.2443], ["H", 0.1667, 0.6667, 0.2687], ["H", 0.3333, 0.0, 0.2687], ["H", 0.1667, 0.1667, 0.2687], ["H", 0.3333, 0.5, 0.2687], ["H", 0.5, 0.8333, 0.2687], ["H", 0.5, 0.3333, 0.2687], ["H", 0.6667, 0.6667, 0.2687], ["H", 0.8333, 0.0, 0.2687], ["H", 0.6667, 0.1667, 0.2687], ["H", 0.8333, 0.5, 0.2687], ["H", 0.0, 0.8333, 0.2687], ["H", 0.0, 0.3333, 0.2687], ["O", 0.5555, 0.259, 0.7767], ["O", 0.9363, 0.8257, 0.837], ["Hf", 0.9692, 0.526, 0.8008], ["Hf", 0.3621, 0.2085, 0.753], ["O", 0.1778, 0.741, 0.8968], ["Hf", 0.0436, 0.8005, 0.8747], ["O", 0.4784, 0.278, 0.8487], ["O", 0.1058, 0.1394, 0.8373], ["O", 0.4751, 0.3143, 0.7154], ["O", 0.8902, 0.2321, 0.8546], ["O", 0.4515, 0.5905, 0.7133], ["O", 0.7012, 0.5813, 0.7265], ["O", 0.6453, 0.8547, 0.7318], ["O", 0.6806, 0.3243, 0.6633], ["Hf", 0.161, 0.6449, 0.6905], ["O", 0.0062, 0.4903, 0.9625], ["O", 0.8459, 0.1671, 0.6614], ["O", 0.3575, 0.1964, 0.6645], ["O", 0.6643, 0.834, 0.6629], ["O", 0.5663, 0.5566, 0.8376], ["Hf", 0.1023, 0.3409, 0.7541], ["Hf", 0.7321, 0.4954, 0.927], ["O", 0.3518, 0.6835, 0.9617], ["Hf", 0.0722, 0.9978, 0.8063], ["Hf", 0.9678, 0.3191, 0.9368], ["O", 0.7762, 0.372, 0.8281], ["O", 0.3366, 0.7035, 0.8306], ["O", 0.8644, 0.5944, 0.8881], ["Hf", 0.7296, 0.1002, 0.8244], ["O", 0.0458, 0.7277, 0.7217], ["Hf", 0.4637, 0.4132, 0.8792], ["O", 0.3199, 0.1613, 0.9605], ["O", 0.929, 0.1866, 0.7268], ["O", 0.6579, 0.3369, 0.9621], ["O", 0.8405, 0.7069, 0.666], ["Hf", 0.3569, 0.3874, 0.6925], ["Hf", 0.8417, 0.9998, 0.7505], ["O", 0.3107, 0.6602, 0.6624], ["O", 0.1084, 0.7364, 0.7859], ["O", 0.6034, 0.5895, 0.9059], ["Hf", 0.8622, 0.6603, 0.7516], ["O", 0.0797, 0.4379, 0.8909], ["Hf", 0.5204, 0.6692, 0.9374], ["Hf", 0.3793, 0.5324, 0.8095], ["O", 0.2496, 0.3057, 0.7337], ["O", 0.4229, 0.0629, 0.7322], ["Hf", 0.6663, 0.7089, 0.696], ["O", 0.1739, 0.0129, 0.7258], ["Hf", 0.2412, 0.8786, 0.7464], ["O", 0.707, 0.2347, 0.7153], ["O", 0.0831, 0.9548, 0.9026], ["O", 0.736, 0.9262, 0.8315], ["Hf", 0.1394, 0.1178, 0.9323], ["Hf", 0.0949, 0.259, 0.8698], ["Hf", 0.3254, 0.8404, 0.9326], ["O", 0.6615, 0.8272, 0.9623], ["Hf", 0.8889, 0.3056, 0.6932], ["O", 0.7689, 0.5857, 0.7968], ["Hf", 0.0378, 0.8939, 0.692], ["O", 0.5536, 0.6994, 0.789], ["O", 0.8142, 0.6417, 0.9607], ["O", 0.4918, 0.5043, 0.9627], ["O", 0.0814, 0.4585, 0.717], ["O", 0.8745, 0.8516, 0.7795], ["O", 0.1522, 0.816, 0.6644], ["O", 0.0237, 0.0187, 0.6618], ["O", 0.0503, 0.5925, 0.8463], ["O", 0.4092, 0.0174, 0.9073], ["O", 0.7526, 0.1031, 0.7792], ["Hf", 0.7331, 0.7466, 0.8172], ["O", 0.8282, 0.1709, 0.9635], ["O", 0.8164, 0.3527, 0.9127], ["O", 0.0422, 0.1275, 0.7749], ["O", 0.486, 0.9975, 0.9624], ["O", 0.9923, 0.49, 0.6632], ["O", 0.3109, 0.7614, 0.7218], ["O", 0.0342, 0.3891, 0.794], ["O", 0.2567, 0.0224, 0.7851], ["O", 0.1799, 0.8317, 0.9617], ["O", 0.4017, 0.863, 0.7737], ["O", 0.3986, 0.367, 0.7918], ["Hf", 0.2455, 0.6237, 0.8724], ["Hf", 0.4469, 0.7214, 0.7481], ["O", 0.4048, 0.7107, 0.904], ["O", 0.2867, 0.455, 0.8539], ["O", 0.2864, 0.5369, 0.7697], ["O", 0.1919, 0.3457, 0.6639], ["Hf", 0.5913, 0.3873, 0.8115], ["Hf", 0.8883, 0.4208, 0.8704], ["Hf", 0.5188, 0.1713, 0.6916], ["O", 0.5173, 0.0312, 0.8333], ["O", 0.8726, 0.8609, 0.719], ["O", 0.1427, 0.3119, 0.9607], ["O", 0.2689, 0.2773, 0.8969], ["Hf", 0.3273, 0.8747, 0.8139], ["O", 0.2215, 0.9285, 0.8458], ["O", 0.5512, 0.3297, 0.9069], ["O", 0.5253, 0.5213, 0.6633], ["Mg", 0.4121, 0.085, 0.8667], ["Mg", 0.4993, 0.1718, 0.9384], ["Mg", 0.7161, 0.2527, 0.7582], ["O", 0.8675, 0.4722, 0.76], ["O", 0.4932, 0.0132, 0.6634], ["O", 0.0002, 0.0005, 0.9635], ["O", 0.998, 0.1706, 0.91]]}, "structure_after_r2scan": {"lattice_angstrom": [[9.228, 5.328, 0.0], [-9.228, 5.328, 0.0], [0.0, 0.0, 43.807]], "sites_fractional": [["Si", 0.9978, 0.4976, 0.625], ["Si", 0.1666, 0.8318, 0.6256], ["Si", 0.0054, 0.0055, 0.6249], ["Si", 0.1723, 0.3362, 0.6264], ["Si", 0.3332, 0.6666, 0.6255], ["Si", 0.3376, 0.1724, 0.6266], ["Si", 0.5079, 0.5058, 0.6253], ["Si", 0.6676, 0.8359, 0.6259], ["Si", 0.5005, 0.0018, 0.6264], ["Si", 0.6705, 0.3337, 0.6261], ["Si", 0.8357, 0.6751, 0.628], ["Si", 0.8356, 0.1652, 0.6242], ["C", 0.1656, 0.6656, 0.6113], ["C", 0.3328, 0.0015, 0.6125], ["C", 0.1714, 0.171, 0.6113], ["C", 0.3379, 0.5025, 0.6116], ["C", 0.5, 0.8349, 0.612], ["C", 0.5043, 0.3364, 0.6117], ["C", 0.6708, 0.671, 0.6113], ["C", 0.8356, 0.9998, 0.611], ["C", 0.6685, 0.1667, 0.6111], ["C", 0.8345, 0.5048, 0.6128], ["C", 0.0025, 0.8356, 0.6117], ["C", 0.0035, 0.3345, 0.6114], ["Si", 0.1661, 0.6664, 0.5681], ["Si", 0.3328, 0.0003, 0.5687], ["Si", 0.1678, 0.1676, 0.5682], ["Si", 0.3342, 0.5003, 0.5683], ["Si", 0.5, 0.8336, 0.5685], ["Si", 0.5007, 0.3337, 0.5684], ["Si", 0.6676, 0.6673, 0.5683], ["Si", 0.8334, 0.9995, 0.5681], ["Si", 0.6666, 0.1663, 0.5682], ["Si", 0.8332, 0.5013, 0.5687], ["Si", 0.0001, 0.8332, 0.5684], ["Si", 0.001, 0.3336, 0.5682], ["C", 0.1667, 0.5, 0.5539], ["C", 0.3333, 0.8333, 0.5539], ["C", 0.1667, 1.0, 0.5539], ["C", 0.3333, 0.3333, 0.5539], ["C", 0.5, 0.6667, 0.5539], ["C", 0.5, 0.1667, 0.5539], ["C", 0.6667, 0.5, 0.5539], ["C", 0.8333, 0.8333, 0.5539], ["C", 0.6667, 1.0, 0.5539], ["C", 0.8333, 0.3333, 0.5539], ["C", 0.0, 0.6667, 0.5539], ["C", 0.0, 0.1667, 0.5539], ["Si", 0.1667, 0.5, 0.5106], ["Si", 0.3333, 0.8333, 0.5106], ["Si", 0.1667, 1.0, 0.5106], ["Si", 0.3333, 0.3333, 0.5106], ["Si", 0.5, 0.6667, 0.5106], ["Si", 0.5, 0.1667, 0.5106], ["Si", 0.6667, 0.5, 0.5106], ["Si", 0.8333, 0.8333, 0.5106], ["Si", 0.6667, 1.0, 0.5106], ["Si", 0.8333, 0.3333, 0.5106], ["Si", 0.0, 0.6667, 0.5106], ["Si", 0.0, 0.1667, 0.5106], ["C", 0.1667, 0.6667, 0.4962], ["C", 0.3333, 0.0, 0.4962], ["C", 0.1667, 0.1667, 0.4962], ["C", 0.3333, 0.5, 0.4962], ["C", 0.5, 0.8333, 0.4962], ["C", 0.5, 0.3333, 0.4962], ["C", 0.6667, 0.6667, 0.4962], ["C", 0.8333, 0.0, 0.4962], ["C", 0.6667, 0.1667, 0.4962], ["C", 0.8333, 0.5, 0.4962], ["C", 0.0, 0.8333, 0.4962], ["C", 0.0, 0.3333, 0.4962], ["Si", 0.1667, 0.6667, 0.4531], ["Si", 0.3333, 0.0, 0.4531], ["Si", 0.1667, 0.1667, 0.4531], ["Si", 0.3333, 0.5, 0.4531], ["Si", 0.5, 0.8333, 0.4531], ["Si", 0.5, 0.3333, 0.4531], ["Si", 0.6667, 0.6667, 0.4531], ["Si", 0.8333, 0.0, 0.4531], ["Si", 0.6667, 0.1667, 0.4531], ["Si", 0.8333, 0.5, 0.4531], ["Si", 0.0, 0.8333, 0.4531], ["Si", 0.0, 0.3333, 0.4531], ["C", 1.0, 0.5, 0.4389], ["C", 0.1667, 0.8333, 0.4389], ["C", 0.0, 0.0, 0.4389], ["C", 0.1667, 0.3333, 0.4389], ["C", 0.3333, 0.6667, 0.4389], ["C", 0.3333, 0.1667, 0.4389], ["C", 0.5, 0.5, 0.4389], ["C", 0.6667, 0.8333, 0.4389], ["C", 0.5, 1.0, 0.4389], ["C", 0.6667, 0.3333, 0.4389], ["C", 0.8333, 0.6667, 0.4389], ["C", 0.8333, 0.1667, 0.4389], ["Si", 1.0, 0.5, 0.3957], ["Si", 0.1667, 0.8333, 0.3957], ["Si", 0.0, 0.0, 0.3957], ["Si", 0.1667, 0.3333, 0.3957], ["Si", 0.3333, 0.6667, 0.3957], ["Si", 0.3333, 0.1667, 0.3957], ["Si", 0.5, 0.5, 0.3957], ["Si", 0.6667, 0.8333, 0.3957], ["Si", 0.5, 1.0, 0.3957], ["Si", 0.6667, 0.3333, 0.3957], ["Si", 0.8333, 0.6667, 0.3957], ["Si", 0.8333, 0.1667, 0.3957], ["C", 0.1667, 0.6667, 0.3813], ["C", 0.3333, 0.0, 0.3813], ["C", 0.1667, 0.1667, 0.3813], ["C", 0.3333, 0.5, 0.3813], ["C", 0.5, 0.8333, 0.3813], ["C", 0.5, 0.3333, 0.3813], ["C", 0.6667, 0.6667, 0.3813], ["C", 0.8333, 0.0, 0.3813], ["C", 0.6667, 0.1667, 0.3813], ["C", 0.8333, 0.5, 0.3813], ["C", 0.0, 0.8333, 0.3813], ["C", 0.0, 0.3333, 0.3813], ["H", 0.1667, 0.6667, 0.3568], ["H", 0.3333, 0.0, 0.3568], ["H", 0.1667, 0.1667, 0.3568], ["H", 0.3333, 0.5, 0.3568], ["H", 0.5, 0.8333, 0.3568], ["H", 0.5, 0.3333, 0.3568], ["H", 0.6667, 0.6667, 0.3568], ["H", 0.8333, 0.0, 0.3568], ["H", 0.6667, 0.1667, 0.3568], ["H", 0.8333, 0.5, 0.3568], ["H", 0.0, 0.8333, 0.3568], ["H", 0.0, 0.3333, 0.3568], ["Si", 0.9995, 0.497, 0.9998], ["Si", 0.1651, 0.8307, 0.999], ["Si", 0.9961, 0.9958, 0.0004], ["Si", 0.1604, 0.3272, 0.999], ["Si", 0.3328, 0.6664, 0.0002], ["Si", 0.3282, 0.1633, 0.9991], ["Si", 0.4957, 0.4969, 0.0005], ["Si", 0.6656, 0.8317, 0.0002], ["Si", 0.4961, 0.9973, 0.9999], ["Si", 0.6646, 0.3325, 0.9999], ["Si", 0.8286, 0.6607, 0.9984], ["Si", 0.8285, 0.1634, 0.0007], ["C", 0.1656, 0.665, 0.0138], ["C", 0.3301, 0.9983, 0.014], ["C", 0.164, 0.1641, 0.0141], ["C", 0.3281, 0.4965, 0.0134], ["C", 0.4991, 0.8325, 0.0144], ["C", 0.4963, 0.3304, 0.0137], ["C", 0.6646, 0.6641, 0.0141], ["C", 0.8307, 0.9976, 0.0143], ["C", 0.6624, 0.1645, 0.0141], ["C", 0.8324, 0.4977, 0.0138], ["C", 0.9965, 0.8282, 0.0131], ["C", 0.9973, 0.3301, 0.0146], ["Si", 0.1665, 0.6664, 0.0572], ["Si", 0.3326, 0.9998, 0.0571], ["Si", 0.1665, 0.1665, 0.0573], ["Si", 0.3318, 0.4991, 0.0571], ["Si", 0.4999, 0.8333, 0.0574], ["Si", 0.4991, 0.3325, 0.0572], ["Si", 0.6666, 0.6663, 0.0572], ["Si", 0.8327, 0.9995, 0.0575], ["Si", 0.6657, 0.1663, 0.0573], ["Si", 0.8332, 0.4996, 0.0571], ["Si", 0.9993, 0.8319, 0.0568], ["Si", 0.9998, 0.3328, 0.0574], ["C", 0.1667, 0.5, 0.0717], ["C", 0.3333, 0.8333, 0.0717], ["C", 0.1667, 1.0, 0.0717], ["C", 0.3333, 0.3333, 0.0717], ["C", 0.5, 0.6667, 0.0717], ["C", 0.5, 0.1667, 0.0717], ["C", 0.6667, 0.5, 0.0717], ["C", 0.8333, 0.8333, 0.0717], ["C", 0.6667, 1.0, 0.0717], ["C", 0.8333, 0.3333, 0.0717], ["C", 0.0, 0.6667, 0.0717], ["C", 0.0, 0.1667, 0.0717], ["Si", 0.1667, 0.5, 0.115], ["Si", 0.3333, 0.8333, 0.115], ["Si", 0.1667, 1.0, 0.115], ["Si", 0.3333, 0.3333, 0.115], ["Si", 0.5, 0.6667, 0.115], ["Si", 0.5, 0.1667, 0.115], ["Si", 0.6667, 0.5, 0.115], ["Si", 0.8333, 0.8333, 0.115], ["Si", 0.6667, 1.0, 0.115], ["Si", 0.8333, 0.3333, 0.115], ["Si", 0.0, 0.6667, 0.115], ["Si", 0.0, 0.1667, 0.115], ["C", 0.1667, 0.6667, 0.1294], ["C", 0.3333, 0.0, 0.1294], ["C", 0.1667, 0.1667, 0.1294], ["C", 0.3333, 0.5, 0.1294], ["C", 0.5, 0.8333, 0.1294], ["C", 0.5, 0.3333, 0.1294], ["C", 0.6667, 0.6667, 0.1294], ["C", 0.8333, 0.0, 0.1294], ["C", 0.6667, 0.1667, 0.1294], ["C", 0.8333, 0.5, 0.1294], ["C", 0.0, 0.8333, 0.1294], ["C", 0.0, 0.3333, 0.1294], ["Si", 0.1667, 0.6667, 0.1724], ["Si", 0.3333, 0.0, 0.1724], ["Si", 0.1667, 0.1667, 0.1724], ["Si", 0.3333, 0.5, 0.1724], ["Si", 0.5, 0.8333, 0.1724], ["Si", 0.5, 0.3333, 0.1724], ["Si", 0.6667, 0.6667, 0.1724], ["Si", 0.8333, 0.0, 0.1724], ["Si", 0.6667, 0.1667, 0.1724], ["Si", 0.8333, 0.5, 0.1724], ["Si", 0.0, 0.8333, 0.1724], ["Si", 0.0, 0.3333, 0.1724], ["C", 1.0, 0.5, 0.1867], ["C", 0.1667, 0.8333, 0.1867], ["C", 0.0, 0.0, 0.1867], ["C", 0.1667, 0.3333, 0.1867], ["C", 0.3333, 0.6667, 0.1867], ["C", 0.3333, 0.1667, 0.1867], ["C", 0.5, 0.5, 0.1867], ["C", 0.6667, 0.8333, 0.1867], ["C", 0.5, 1.0, 0.1867], ["C", 0.6667, 0.3333, 0.1867], ["C", 0.8333, 0.6667, 0.1867], ["C", 0.8333, 0.1667, 0.1867], ["Si", 1.0, 0.5, 0.2299], ["Si", 0.1667, 0.8333, 0.2299], ["Si", 0.0, 0.0, 0.2299], ["Si", 0.1667, 0.3333, 0.2299], ["Si", 0.3333, 0.6667, 0.2299], ["Si", 0.3333, 0.1667, 0.2299], ["Si", 0.5, 0.5, 0.2299], ["Si", 0.6667, 0.8333, 0.2299], ["Si", 0.5, 1.0, 0.2299], ["Si", 0.6667, 0.3333, 0.2299], ["Si", 0.8333, 0.6667, 0.2299], ["Si", 0.8333, 0.1667, 0.2299], ["C", 0.1667, 0.6667, 0.2443], ["C", 0.3333, 0.0, 0.2443], ["C", 0.1667, 0.1667, 0.2443], ["C", 0.3333, 0.5, 0.2443], ["C", 0.5, 0.8333, 0.2443], ["C", 0.5, 0.3333, 0.2443], ["C", 0.6667, 0.6667, 0.2443], ["C", 0.8333, 0.0, 0.2443], ["C", 0.6667, 0.1667, 0.2443], ["C", 0.8333, 0.5, 0.2443], ["C", 0.0, 0.8333, 0.2443], ["C", 0.0, 0.3333, 0.2443], ["H", 0.1667, 0.6667, 0.2687], ["H", 0.3333, 0.0, 0.2687], ["H", 0.1667, 0.1667, 0.2687], ["H", 0.3333, 0.5, 0.2687], ["H", 0.5, 0.8333, 0.2687], ["H", 0.5, 0.3333, 0.2687], ["H", 0.6667, 0.6667, 0.2687], ["H", 0.8333, 0.0, 0.2687], ["H", 0.6667, 0.1667, 0.2687], ["H", 0.8333, 0.5, 0.2687], ["H", 0.0, 0.8333, 0.2687], ["H", 0.0, 0.3333, 0.2687], ["O", 0.5539, 0.2531, 0.7773], ["O", 0.9321, 0.8179, 0.8376], ["Hf", 0.9683, 0.521, 0.8008], ["Hf", 0.3616, 0.2039, 0.7532], ["O", 0.1784, 0.739, 0.8964], ["Hf", 0.0419, 0.7964, 0.8752], ["O", 0.4773, 0.2748, 0.8493], ["O", 0.1045, 0.1305, 0.8383], ["O", 0.4735, 0.309, 0.7157], ["O", 0.89, 0.2273, 0.8547], ["O", 0.4517, 0.5854, 0.7137], ["O", 0.7026, 0.5757, 0.7256], ["O", 0.6468, 0.8503, 0.7324], ["O", 0.6761, 0.3233, 0.6632], ["Hf", 0.1612, 0.6402, 0.6904], ["O", 0.005, 0.4871, 0.9625], ["O", 0.8452, 0.1642, 0.6613], ["O", 0.3556, 0.1934, 0.6645], ["O", 0.6642, 0.8306, 0.663], ["O", 0.565, 0.5525, 0.8379], ["Hf", 0.1021, 0.3349, 0.7543], ["Hf", 0.7327, 0.4933, 0.9277], ["O", 0.3502, 0.6805, 0.9619], ["Hf", 0.0728, 0.9897, 0.8073], ["Hf", 0.9672, 0.3158, 0.9372], ["O", 0.7742, 0.3662, 0.8281], ["O", 0.3362, 0.7005, 0.8311], ["O", 0.8651, 0.5916, 0.8884], ["Hf", 0.7302, 0.0975, 0.8244], ["O", 0.0453, 0.7216, 0.7215], ["Hf", 0.4637, 0.4104, 0.8799], ["O", 0.3202, 0.1598, 0.9608], ["O", 0.9312, 0.1797, 0.7268], ["O", 0.6574, 0.3341, 0.9623], ["O", 0.8399, 0.7029, 0.6659], ["Hf", 0.3549, 0.3808, 0.6922], ["Hf", 0.8443, 0.9945, 0.751], ["O", 0.3111, 0.6568, 0.6625], ["O", 0.1074, 0.7306, 0.7856], ["O", 0.6027, 0.5874, 0.9063], ["Hf", 0.8607, 0.654, 0.7514], ["O", 0.0777, 0.4332, 0.8913], ["Hf", 0.5192, 0.6671, 0.938], ["Hf", 0.3784, 0.5282, 0.8097], ["O", 0.2496, 0.3018, 0.7338], ["O", 0.4241, 0.0588, 0.7324], ["Hf", 0.6654, 0.7052, 0.6959], ["O", 0.1737, 0.0061, 0.7257], ["Hf", 0.2419, 0.873, 0.7464], ["O", 0.7094, 0.23, 0.7148], ["O", 0.0834, 0.9526, 0.9026], ["O", 0.7357, 0.9231, 0.8309], ["Hf", 0.1392, 0.1148, 0.933], ["Hf", 0.0935, 0.2534, 0.8702], ["Hf", 0.3244, 0.8376, 0.933], ["O", 0.6598, 0.8241, 0.9624], ["Hf", 0.8928, 0.3001, 0.6935], ["O", 0.7643, 0.5792, 0.7964], ["Hf", 0.0365, 0.8875, 0.6917], ["O", 0.5527, 0.6942, 0.7891], ["O", 0.8137, 0.6396, 0.961], ["O", 0.4901, 0.5025, 0.9629], ["O", 0.0837, 0.4538, 0.7174], ["O", 0.8741, 0.8463, 0.78], ["O", 0.1513, 0.8109, 0.6643], ["O", 0.0225, 0.0133, 0.662], ["O", 0.0491, 0.5858, 0.8463], ["O", 0.406, 0.0148, 0.9073], ["O", 0.7563, 0.1009, 0.7793], ["Hf", 0.7315, 0.7415, 0.8175], ["O", 0.8267, 0.1675, 0.9635], ["O", 0.8157, 0.3492, 0.9128], ["O", 0.0453, 0.1224, 0.7755], ["O", 0.4847, 0.9945, 0.9623], ["O", 0.9919, 0.4855, 0.6636], ["O", 0.3106, 0.755, 0.722], ["O", 0.0362, 0.3861, 0.7944], ["O", 0.2572, 0.0168, 0.7851], ["O", 0.1785, 0.8292, 0.9616], ["O", 0.4027, 0.8578, 0.7738], ["O", 0.3966, 0.3614, 0.7922], ["Hf", 0.2443, 0.6185, 0.8728], ["Hf", 0.4477, 0.7159, 0.7482], ["O", 0.4017, 0.7059, 0.9044], ["O", 0.2826, 0.4488, 0.8537], ["O", 0.2866, 0.5313, 0.7698], ["O", 0.1893, 0.342, 0.6639], ["Hf", 0.589, 0.3818, 0.8118], ["Hf", 0.8874, 0.4165, 0.8706], ["Hf", 0.5204, 0.1692, 0.6915], ["O", 0.5181, 0.0281, 0.8337], ["O", 0.873, 0.8549, 0.7194], ["O", 0.1422, 0.3094, 0.9609], ["O", 0.2687, 0.2738, 0.8972], ["Hf", 0.3312, 0.8727, 0.814], ["O", 0.2167, 0.9234, 0.8448], ["O", 0.5515, 0.328, 0.9074], ["O", 0.5225, 0.5171, 0.6634], ["Mg", 0.4062, 0.0794, 0.8666], ["Mg", 0.4989, 0.1688, 0.9386], ["Mg", 0.7117, 0.2451, 0.7578], ["O", 0.8658, 0.4652, 0.76], ["O", 0.4932, 0.0113, 0.6634], ["O", 0.9993, 0.9968, 0.9635], ["O", 0.9984, 0.1672, 0.9103]]}, "definitions": "The barrier for holes is the channel's valence edge less the insulator's, and that for electrons is the insulator's conduction edge less the channel's. By our own rule, the glass's valence edge passes over one filled level for every 20 anions, which in oxides usually puts it 0.2 to 0.7 eV under the highest, and with nitrogen can put it further. Its conduction edge passes over up to as many empty levels that are spread over fewer than ten atoms.", "run_times": ["r²SCAN and HSE06 on the channel's crystal (8 atoms): 8 s on 16 vCPUs (Intel Xeon).", "melt, quench and vibrations of the glass with PET-MAD, 6 runs (104 atoms): 1,799 to 2,653 s each on 4 vCPUs (AMD EPYC).", "r²SCAN relaxation of the glass in the DFT code, 6 runs (104 atoms): 200 to 712 s each on 16 vCPUs (AMD EPYC).", "levels of the glass in the DFT code, once with HSE06 and twice with dielectric-dependent PBE0, 6 runs (104 atoms): 451 to 629 s each on 16 vCPUs (AMD EPYC).", "melt and quench of the insulator on the channel with PET-MAD, 10 runs (273 atoms): 1,265 to 5,792 s each on 16 vCPUs (AMD EPYC).", "r²SCAN relaxation of the stack in the DFT code, 10 runs (369 atoms): 185 to 713 s each on 16 vCPUs (AMD EPYC, Intel Xeon)."]}